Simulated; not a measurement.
{"formula": "CaMg14VO16", "space_group": "P4/mmm", "property": "refractive index and optical absorption", "method": {"name": "r²SCAN+U by independent particles, moved to HSE06's gap, without excitons, local fields, phonons or spin–orbit coupling", "program": "dft", "known_error": "We have no test on magnets, and in our tests on 54 other crystals with direct gaps over 1.2 eV, it missed the refractive index measured below the gap by 3% on average."}, "notes": ["In a magnet one shift for all transitions is crude, and those within an ion's own shell, which colour many such crystals, are missing.", "The onsets share the error of HSE06's gap. In our tests on seven magnetic oxides of Ti or V, HSE06's gap was 0.9 to 2.2 eV wider than the measured one.", "The remaining notes are on the crystal's structure and ground state.", "In our tests on oxides, the gap in r²SCAN with a U missed measured ones by 0.5 eV on average, and was about as often too wide as too narrow.", "r²SCAN+U can choose the wrong magnetic order, or give one to a crystal that really has none."], "caution": "The crystal's structure or ground state is in some doubt; see the notes after the results.", "values": {"refractive_index_at_long_wavelengths": 1.75, "electronic_permittivity": 3.05, "refractive_index_at_589_nm": 1.77, "refractive_index_at_589_nm_by_polarisation": {"across c": 1.76, "along c": 1.78}, "birefringence_at_long_wavelengths": 0.012, "birefringence_at_589_nm": 0.014, "abbe_number": 54, "onset_of_direct_absorption_at_1_per_μm_eV": 5.08, "onset_above_band_gap_eV": 2.01, "onset_of_direct_absorption_at_10_per_μm_eV": 5.14, "direct_absorption_at_589_nm_per_μm": 0, "efficiency_of_an_ideal_solar_cell_0.5_μm_thick_by_direct_absorption_percent": 0.1}, "structure": {"cell": {"a": 8.511, "c": 4.276}, "sites": [["Ca", "1a", 0, 0, 0], ["Mg", "2f", 0, 0.5, 0], ["Mg", "4j", 0.2529, 0.2529, 0], ["Mg", "4m", 0.2559, 0, 0.5], ["Mg", "4o", 0.2497, 0.5, 0.5], ["V", "1c", 0.5, 0.5, 0], ["O", "1b", 0, 0, 0.5], ["O", "1d", 0.5, 0.5, 0.5], ["O", "2e", 0, 0.5, 0.5], ["O", "4k", 0.2504, 0.2504, 0.5], ["O", "4l", 0.2633, 0, 0], ["O", "4n", 0.2475, 0.5, 0]], "relaxed_in": "r²SCAN+U (U = 1 eV on V)", "starting_structure": "a calculated one from the Materials Project"}, "ground_state": {"method": "r²SCAN+U", "program": "dft", "energy_above_hull_meV_per_atom": 43, "magnetic_order": "antiferromagnetic"}, "notes_on_the_results": {"notes": ["Every transition is moved up by 0.67 eV, which makes the least direct gap 3.09 eV, as in HSE06. The band gap in HSE06 is 3.07 eV, and without phonons nothing is absorbed between the two. The calculated cell, of 64 atoms, is nearly 32 copies of a smaller one, whose bands it folds together, so the least direct gap here may be an indirect gap of that smaller cell.", "The transition across r²SCAN+U's least direct gap is forbidden or nearly so: its Kane energy 2|p|²/m is under 0.01 eV. The first transition at that point whose mean Kane energy is 1 eV or more lies 2.82 eV higher.", "Direct absorption that is under 1 per μm, but can still matter in a thick piece, begins at the least direct gap of 3.09 eV.", "Some polarisation reaches 1 per μm at 5.06 eV, and each has done so by 5.76 eV. But they don't all reach it at once until 6.11 eV. By axis, it is first reached at 5.75 eV across c and 5.06 eV along c.", "Up to 10 eV, the mean ε₂, smoothed by 0.1 eV, has a peak of 0.47 at 5.2 eV.", "Sunlight (AM1.5G) offers 1.5 mA/cm² above the band gap of 3.07 eV, of which a film 500 nm thick on a mirror, with no reflection at its front, absorbs 0.0. With only the radiative loss of a perfect absorber with that gap, a film's efficiency would be 0.1%.", "The remaining notes are on the crystal's structure and ground state.", "The lowest calculated mixture of competing phases rests on the fitted energy of V, with which that metal's compounds are usually off by 0.1 eV for each of its atoms, and seldom by over 0.3. Alloys and other metal-rich compounds of V are left out in r²SCAN+U, and one of them might lower the mixture."]}, "run_times": {"this_property": ["HSE06 single point with band energies (64 atoms, 6 k-points, bands at 5 k-points, spin-polarised): 76 s on 32 vCPUs (AMD EPYC).", "r²SCAN+U single point with independent-particle optics (64 atoms, 72 k-points, 36-point k-mesh for the optics, 431 bands, k·p interpolation between the k-points, spin-polarised): 2.8 min on 16 vCPUs (AMD EPYC).", "r²SCAN+U single point with independent-particle optics (64 atoms, 72 k-points, 1 k-point for the optics, 103 empty bands, spin-polarised): 54 s on 16 vCPUs (AMD EPYC).", "Together these used 1.7 vCPU-hours."]}}